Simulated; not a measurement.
{"formula": "MnCoNi2", "space_group": "P4/mmm", "property": "Bader charges", "method": {"name": "r²SCAN, with Bader's analysis of the density", "program": "our DFT code", "known_error": "In our tests on over 100 crystals, our DFT code's and VASP's mean charges of an element differed by 0.01 e in the median, and by about 0.3 e at most, in perchlorates, where our DFT code's match a calculation with all the electrons."}, "notes": ["A Bader charge is not an oxidation state: in a salt it's usually smaller, and in an alloy it also counts how the atoms share the space.", "Our own script averages the atoms' charges, and gives any maximum of the density on a bond between two like atoms of a non-metal or metalloid to those atoms.", "Electrons between the atoms, as in an electride, count as an atom's unless the density has a maximum there.", "The remaining notes are on the crystal's structure and ground state.", "r²SCAN puts the magnetic metals Cr, Fe and Co too low in energy beside many of their compounds, so one that has been made can seem unstable, most of all where that element is among its competing phases.", "r²SCAN can give a metal moments that are too large, or that the real one lacks, and can choose the wrong order."], "values": {"mean_charges_e": {"Mn": 0.62, "Co": 0.03, "Ni": -0.33}, "mean_basin_volumes_Å3": {"Mn": 10.3, "Co": 11.4, "Ni": 12.0}}, "structure": {"cell": {"a": 3.628, "c": 3.469}, "sites": [["Mn", "1a", 0, 0, 0], ["Co", "1c", 0.5, 0.5, 0], ["Ni", "2e", 0, 0.5, 0.5]], "relaxed_in": "r²SCAN", "starting_structure": "a calculated one from the Alexandria database"}, "ground_state": {"method": "r²SCAN", "program": "our DFT code", "energy_above_hull_meV_per_atom": 51, "magnetic_order": "ferromagnetic"}, "run_times": {"this_property": ["Our DFT code, r²SCAN single point with Bader charges (4 atoms, 4,394 k-points, spin-polarised): 89 s on 4 vCPUs (AMD EPYC)."]}}